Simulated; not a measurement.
{"formula": "BaAg2SnTe3S", "space_group": "P1", "property": "electric field gradients and quadrupole couplings", "method": {"name": "r²SCAN+rVV10", "program": "dft", "known_error": "In our tests on 74 crystals, 83 quadrupole couplings of various elements lay typically 10% from the measured ones, and within 25% four times in five, though small ones can be far off."}, "notes": ["The gradients are for atoms at rest. Vzz is the tensor's principal value of largest size. A coupling is the size of eQVzz/h, for the isotope's tabulated quadrupole moment Q (Stone, IAEA, INDC(NDS)-0833, 2021). A site's number counts its element's sites in the structure's order.", "Spin–orbit coupling is left out, which can move the gradients at and beside Sn and Te. In our tests it moved some heavy elements' by next to nothing, and Bi's in Bi₂Se₃ by over half.", "The remaining notes are on the crystal's structure and ground state.", "r²SCAN+rVV10 puts Cu's and Ag's filled d levels too high, so such a compound's gap is typically 0.6 to 1.1 eV too narrow, and can close."], "caution": "The crystal's structure or ground state is in some doubt; see the notes after the results.", "structure": {"cell": {"a": 6.912, "b": 6.779, "c": 6.979, "alpha": 109.98, "beta": 116.33, "gamma": 101.41}, "sites": [["Ag", "1a", 0, 0, 0], ["Ag", "1a", 0.3973, 0.4236, 0.1757], ["Ba", "1a", 0.1576, 0.7306, 0.502], ["Sn", "1a", 0.7132, 0.1859, 0.5116], ["Te", "1a", 0.0961, 0.5794, 0.9205], ["Te", "1a", 0.3243, 0.2535, 0.4969], ["Te", "1a", 0.6582, 0.1785, 0.0923], ["S", "1a", 0.7365, 0.8468, 0.5468]], "relaxed_in": "r²SCAN+rVV10", "starting_structure": "a calculated one from the Open Quantum Materials Database"}, "values": {"sites": {"Ag1": {"Vzz_1e21_V_per_m2": -12.0, "asymmetry": 0.63}, "Ag2": {"Vzz_1e21_V_per_m2": -5.77, "asymmetry": 0.14}, "Ba": {"Vzz_1e21_V_per_m2": 2.52, "asymmetry": 0.39, "isotope": "137Ba", "quadrupole_coupling_size_MHz": 14.4, "highest_NQR_line_MHz": 7.38}, "Sn": {"Vzz_1e21_V_per_m2": 2.6, "asymmetry": 0.11}, "Te1": {"Vzz_1e21_V_per_m2": 44.1, "asymmetry": 0.7}, "Te2": {"Vzz_1e21_V_per_m2": 37.4, "asymmetry": 0.61}, "Te3": {"Vzz_1e21_V_per_m2": 44.9, "asymmetry": 0.58}, "S": {"Vzz_1e21_V_per_m2": 11.5, "asymmetry": 0.69, "Vzz_axis": "towards a neighbouring Sn", "isotope": "33S", "quadrupole_coupling_size_MHz": 19.3, "highest_NQR_line_MHz": 10.4}}}, "ground_state": {"method": "r²SCAN+rVV10", "program": "dft", "energy_above_hull_meV_per_atom": 55, "magnetic_order": "none"}, "notes_on_the_results": {"notes": ["By Löwdin's projections, S's p orbital along the axis of Vzz holds 1.37 electrons, and the two across it 1.71 each on average. These counts move charge from anions to cations, so they compare only between sites with like neighbours, and to about 0.03 electron. In our tests such counts followed large changes of a gradient, but not always those of about 10%.", "The remaining notes are on the crystal's structure and ground state.", "The crystal's relaxation moved far from the starting structure."]}, "run_times": {"this_property": ["r²SCAN+rVV10 single point with electric field gradients (8 atoms, 180 k-points): 21 s on 16 vCPUs (AMD EPYC).", "r²SCAN+rVV10 single point (8 atoms, 180 k-points): 30 s on 16 vCPUs (AMD EPYC).", "Together these used 14 vCPU-minutes."]}}